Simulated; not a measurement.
{"formula": "AgInSbS4", "space_group": "Imma", "property": "relaxed structure and formation energy", "method": {"name": "r²SCAN", "program": "dft", "known_error": "On compounds other than oxides and halides in our tests, it missed measured formation enthalpies by 0.06 eV per atom and volumes by 1.6% on average. Its competing phases and elements may have used any of our builds. Put on one zero, their energies agreed within 0.13 meV per atom in nine of ten, but about one magnetic run in fifty ended in another state."}, "notes": ["A learned potential took the relaxation's first steps, and DFT finished it. No distortion of lower symmetry was looked for, except any that an order of spins or orbitals brings, so the crystal may be unstable against one.", "The values with spin–orbit coupling rest on a further run, with no atom moved. All the others leave it out.", "The hull is built from a list of measured and predicted phases of these elements, in the same method. Most of those were relaxed by a learned potential and then loosely by DFT, which in a few left the potential's cell as it was.", "In our tests the cohesive energies of 22 transition metals missed by 0.4 eV per atom on average, and a compound carries its elements' errors in proportion.", "The states at the Fermi level are averaged over about 0.1 eV.", "A label such as S1 counts that element's sites, in the structure's order.", "Our list of phases has no other structure of this formula, so none was compared."], "structure": {"cell": {"a": 7.624, "b": 7.689, "c": 11.083}, "sites": [["Ag", "4e", 0, 0.25, 0.6189], ["In", "4a", 0, 0, 0], ["Sb", "4c", 0.25, 0.25, 0.25], ["S", "8h", 0, 0.0078, 0.2414], ["S", "8i", 0.233, 0.25, 0.0117]], "relaxed_in": "r²SCAN", "before_relaxation": {"source": "a calculated one from the Alexandria database", "space_group": "Imma", "cell": {"a": 7.677, "b": 7.761, "c": 11.165}, "sites": [["Ag", "4e", 0, 0.25, 0.6191], ["In", "4a", 0, 0, 0], ["Sb", "4c", 0.25, 0.25, 0.25], ["S", "8h", 0, 0.0083, 0.2418], ["S", "8i", 0.2328, 0.25, 0.0118]]}}, "values": {"formation_energy_eV_per_atom": -0.4, "energy_above_hull_meV_per_atom": 38, "cohesive_energy_eV_per_atom": 3.2, "band_gap_eV": 0.0, "states_at_fermi_level_per_eV_per_atom": 0.41, "unenhanced_sommerfeld_coefficient_mJ_per_K2_per_mol_of_atoms": 0.97, "density_g_per_cm3": 4.83, "volume_Å3_per_atom": 23.2, "magnetic_order": "none", "formation_energy_with_spin_orbit_eV_per_atom": -0.395, "band_gap_with_spin_orbit_eV": 0.0, "states_at_fermi_level_with_spin_orbit_per_eV_per_atom": 0.41, "dimensions_of_bonding": 3, "is_polar": false, "nearest_neighbours_Å": {"Ag–S": 2.5, "In–S": 2.62, "Sb–S": 2.64}, "neighbours": {"Ag": "4 S (2 at 2.50 and 2 at 2.52 Å) [AgS₄ tetrahedron, angles 104 to 111°]", "In": "6 S (4 at 2.62 and 2 at 2.68 Å) [InS₆ octahedron, angles 85 to 95°]", "Sb": "6 S (2 at 2.64 and 4 at 2.67 Å) [SbS₆ octahedron, angles 86 to 94°]", "S1": "1 Ag at 2.52 Å, 2 Sb at 2.67 Å and 1 In at 2.68 Å", "S2": "1 Ag at 2.50 Å, 2 In at 2.62 Å and 1 Sb at 2.64 Å"}, "shortest_distances_of_other_pairs_Å": {"Sb–Sb": 3.81, "In–In": 3.84, "In–Sb": 3.87}, "lowest_mixture_of_other_formulas": [{"formula": "AgInS2", "space_group": "I-42d", "share_of_atoms": 0.571, "formation_energy_eV_per_atom": -0.576, "structure_is_from": "the Materials Project"}, {"formula": "Sb2S3", "space_group": "Pnma", "share_of_atoms": 0.357, "formation_energy_eV_per_atom": -0.304, "structure_is_from": "the Materials Project"}, {"formula": "S", "share_of_atoms": 0.071}], "energy_above_that_mixture_meV_per_atom": 38}, "notes_on_the_results": {"notes": ["Through its 4 S, Ag shares corners with 6 In and 6 Sb. Through its 6 S, In shares edges with 2 In and 4 Sb, and corners with 6 Ag. Through its 6 S, Sb shares edges with 4 In and 2 Sb, and corners with 6 Ag.", "The formation energy is relative to fcc Ag, tetragonal In, rhombohedral Sb and orthorhombic S₈.", "No lower state came from starting with parallel spins."]}, "run_times": {"relaxation_and_ground_state": ["The learned potential PET-MAD, first guess at the structure, which DFT may not use (14 atoms): 13 s on 4 vCPUs (AMD EPYC).", "r²SCAN single point, 2 runs (14 atoms): 15 s (5×5×5 k-mesh, light settings) and 17 s (3×3×3 k-mesh, spin-polarised) on 4 vCPUs (AMD EPYC).", "r²SCAN single point, 3 runs (14 atoms): from 8 s (5×5×5 k-mesh, spin-polarised, light settings) to 12 s (300 k-points) on 16 vCPUs (AMD EPYC), summing to 31 s.", "r²SCAN relaxation (14 atoms, 5×5×5 k-mesh, 6 steps): 11 s on 16 vCPUs (AMD EPYC).", "r²SCAN single point with band energies (14 atoms, 5×5×5 k-mesh, bands at 153 k-points): 16 s on 16 vCPUs (AMD EPYC).", "r²SCAN single point with density of states (14 atoms, 4×4×4 k-mesh, 8×8×8 k-mesh for the density of states): 10 s on 16 vCPUs (AMD EPYC).", "r²SCAN+SOC single point with density of states (14 atoms, 4×4×4 k-mesh, 8×8×8 k-mesh for the density of states): 33 s on 16 vCPUs (AMD EPYC).", "Together these used 30 vCPU-minutes."]}}